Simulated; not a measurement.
{"formula": "La8Ir3Te4S", "space_group": "R-3m", "property": "Mössbauer parameters", "of": {"nucleus": "193Ir"}, "method": {"name": "r²SCAN+rVV10", "program": "dft", "known_error": "These runs use's own PAW data, which differ from the ground state's."}, "notes": ["Spin–orbit coupling is left out, which can move the gradients at and beside Ir and Te. In our tests it moved some heavy elements' by next to nothing, and Bi's in Bi₂Se₃ by over half."], "structure": {"cell": {"a": 8.592, "c": 22.649}, "sites": [["La", "6c", 0, 0, 0.2371], ["La", "18h", 0.1614, 0.8386, 0.0965], ["Ir", "9d", 0.5, 0, 0.5], ["Te", "3a", 0, 0, 0], ["Te", "9e", 0.5, 0, 0], ["S", "3b", 0, 0, 0.5]], "relaxed_in": "r²SCAN+rVV10", "starting_structure": "a calculated one from the Alexandria database"}, "values": {"sites": {"Ir": {"isomer_shift_mm_per_s": 3.65, "quadrupole_splitting_mm_per_s": -1.36, "Vzz_1e21_V_per_m2": -8.77, "asymmetry": 0.14, "Vzz_axis": "at 75° to its shortest bond (to La)"}}}, "ground_state": {"method": "r²SCAN+rVV10", "program": "dft", "energy_above_hull_meV_per_atom": 18, "magnetic_order": "none"}, "notes_on_the_results": {"notes": ["The parameters are for atoms at rest. Velocities are for the γ ray of 73 keV. The splitting has the sign of eQVzz, for the ground level's tabulated quadrupole moment Q of +751 mb (Stone, IAEA, INDC(NDS)-0833, 2021).", "At Ir, a coarser mesh of k-points changes the quadrupole splitting by 0.08 mm/s.", "By Löwdin's projections in the DFT code, Ir's d orbitals hold 8.16 electrons, and dxy + dx²−y² − (dxz + dyz)/2 − dz² is −0.08, with z along the axis of Vzz. These counts move charge from anions to cations, so they compare only between sites with like neighbours, and to about 0.03 electron. A positive imbalance makes Vzz more positive, but uneven p orbitals, which aren't counted, often outweigh it.", "The isomer shift is against Ir metal, from the density at the nucleus by a straight line that is fitted to the measured shifts of 7 sites. So few sites make the known error itself unsure, and five of them are complex ions, which we calculated in salts of our own choice."]}, "run_times": {"this_property": ["r²SCAN+rVV10 single point with electric field gradients (16 atoms, 432 k-points): 4.6 min on 4 vCPUs (Intel Xeon).", "r²SCAN+rVV10 single point with electric field gradients on a coarser k-mesh as a check (16 atoms, 6×6×6 k-mesh): 68 s on 4 vCPUs (Intel Xeon).", "r²SCAN+rVV10 single point (16 atoms, 448 k-points): 65 s on 16 vCPUs (Intel Xeon).", "Together these used 40 vCPU-minutes."]}}